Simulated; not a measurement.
{"formula": "CoNiSi4", "space_group": "R-3m", "property": "optical response and colour of a metal", "method": {"name": "r²SCAN", "program": "dft", "known_error": "In our tests on 21 metals, its reflectance near 633 nm missed the measured one by 4 percentage points in the median, but by 19 to 28 in copper, TiN and AuAl₂, and in an earlier test by 38 in VN."}, "notes": ["The spectrum is that of independent particles, without local fields or spin–orbit coupling. The free electrons' damping isn't calculated, but taken as 0.1 eV. The transitions between bands are smeared by 0.1 eV, and their lifetimes, which would smooth peaks and dips, are left out.", "A reflectance is a flat surface's at normal incidence, and the colour is that of its mirror reflection in daylight. They and ε are means over polarisations. The film is free-standing and has that mean ε, and the sunlight is AM1.5G. The sphere is far smaller than the wavelength, and a value for a range is a mean over photon energy. The dip is the lowest clear local minimum from 390 to 750 nm, and its place is only rough.", "The lowest plasmon is taken as the first energy at which ε₁ rises through zero with an ε₂ under 2, or under 5 if that zero is sharp. The strongest peak of energy loss can lie far higher. Over 8 eV ε₁ often grazes zero, so the plasmon can be many eV wide, and another zero could have counted. Its energy hasn't been tested against measurement."], "values": {"unscreened_plasma_energy_of_free_electrons_eV": 5.79, "least_unscreened_plasma_energy_over_polarisations_eV": 5.73, "polarisation_of_plasmon_and_onset": "none, as they are those of the mean ε", "lowest_plasmon_eV": 20.58, "interband_onset_eV": null, "reflectance_percent": {"450 nm": 43, "550 nm": 35, "633 nm": 30, "650 nm": 29}, "permittivity_at_633_nm": {"ε1": 6.7, "ε2": 6.9}, "dip_in_reflectance": {"wavelength_nm": 700, "reflectance_percent": 28}, "interband_ε2": {"0.5 eV": 15, "0.75 eV": 26, "1 eV": 8.2, "1.25 eV": 5.7, "1.5 eV": 5.5, "2 eV": 6.7, "3 eV": 15, "5 eV": 11}, "colour_CIELAB": {"L*": 66, "a*": -3, "b*": -9, "C*": 10}, "sunlight_absorbed_by_an_opaque_piece_percent": 49, "daylight_through_a_10_nm_film_percent": 42, "width_of_hyperbolic_range_eV": 0.0, "absorption_of_a_small_sphere_in_water_um2_per_um3": {"400 to 700 nm": 10, "700 to 1350 nm": 13}, "mean_interband_ε2_from_800_to_2500_nm": 12}, "structure": {"cell": {"a": 3.772, "c": 18.473}, "sites": [["Co", "3a", 0, 0, 0], ["Ni", "3b", 0, 0, 0.5], ["Si", "6c", 0, 0, 0.1232], ["Si", "6c", 0, 0, 0.373]], "relaxed_in": "r²SCAN", "starting_structure": "a calculated one from the Materials Project"}, "ground_state": {"method": "r²SCAN", "program": "dft", "energy_above_hull_meV_per_atom": 0, "magnetic_order": "none"}, "notes_on_the_results": {"notes": ["The free electrons' plasma energy is 5.79 eV (5.8 across c and 5.7 along c). The mean ε₁ first rises through zero at 1.57 eV, but with an ε₂ of 6.4 that is too damped to count as a plasmon. The lowest zero that is sharp, or has little loss, is the plasmon at 20.58 eV.", "Up to 8 eV, the mean ε₂ of the transitions between bands has local peaks of 27 at 0.7 eV, 16 at 3.2 eV and 16 at 5.7 eV. It is already over 1 at 0.3 eV, the lowest energy that is looked at, so no onset is given. A clear window, in which it stays under 1 just above the plasmon, is looked for only where the plasmon lies under 5 eV.", "Between 0.5 and 5 eV, a small sphere of it in water absorbs with its most prominent peak at 1.46 eV, where its cross-section for each volume is 24 μm² per μm³ and ε is −2.8 + 6.3i. By 5 eV that cross-section has risen further, to 32. The sphere's plasmon needs ε₁ near −3.5 and a small ε₂."]}, "run_times": {"this_property": ["r²SCAN single point with independent-particle optics (6 atoms, 864 k-points, 35 empty bands): 13 min on 4 vCPUs (AMD EPYC)."]}}